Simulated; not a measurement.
{"formula": "CaLa2RuC4", "space_group": "C2/m", "property": "optical response and colour of a metal", "method": {"name": "r²SCAN", "program": "dft", "known_error": "In our tests on 21 metals, its reflectance near 633 nm missed the measured one by 4 percentage points in the median, but by 19 to 28 in copper, TiN and AuAl₂, and in an earlier test by 38 in VN."}, "notes": ["The spectrum is that of independent particles, without local fields or spin–orbit coupling. The free electrons' damping isn't calculated, but taken as 0.1 eV. The transitions between bands are smeared by 0.1 eV, and their lifetimes, which would smooth peaks and dips, are left out.", "A reflectance is a flat surface's at normal incidence, and the colour is that of its mirror reflection in daylight. They and ε are means over polarisations. The film is free-standing and has that mean ε, and the sunlight is AM1.5G. The sphere is far smaller than the wavelength, and a value for a range is a mean over photon energy.", "r²SCAN misplaces the f levels of La, so the transitions from or to them are unreliable.", "The lowest plasmon is taken as the first energy at which ε₁ rises through zero with an ε₂ under 2, or under 5 if that zero is sharp. The strongest peak of energy loss can lie far higher. Over 8 eV ε₁ often grazes zero, so the plasmon can be many eV wide, and another zero could have counted. Its energy hasn't been tested against measurement."], "values": {"unscreened_plasma_energy_of_free_electrons_eV": 2.79, "least_unscreened_plasma_energy_over_polarisations_eV": 2.05, "polarisation_of_plasmon_and_onset": "in the direction in which the crystal conducts best", "lowest_plasmon_eV": 10.69, "interband_onset_eV": null, "reflectance_percent": {"450 nm": 38, "550 nm": 42, "633 nm": 46, "650 nm": 47}, "permittivity_at_633_nm": {"ε1": -0.5, "ε2": 13}, "interband_ε2": {"0.5 eV": 38, "0.75 eV": 30, "1 eV": 20, "1.25 eV": 17, "1.5 eV": 15, "2 eV": 12, "3 eV": 7.6, "5 eV": 5.5}, "plasmonic_quality_−ε1/ε2_at_633_nm": 0.04, "colour_CIELAB": {"L*": 71, "a*": 3, "b*": 5, "C*": 5}, "sunlight_absorbed_by_an_opaque_piece_percent": 53, "daylight_through_a_10_nm_film_percent": 40, "width_of_hyperbolic_range_eV": 0.0, "absorption_of_a_small_sphere_in_water_um2_per_um3": {"400 to 700 nm": 21, "700 to 1350 nm": 7.0}, "mean_interband_ε2_from_800_to_2500_nm": 23}, "structure": {"cell": {"a": 16.809, "b": 3.681, "c": 4.418, "beta": 97.4}, "sites": [["Ca", "2a", 0, 0, 0], ["La", "4i", 0.1709, 0, 0.719], ["Ru", "2d", 0, 0.5, 0.5], ["C", "4i", 0.3263, 0, 0.7715], ["C", "4i", 0.3999, 0, 0.6959]], "relaxed_in": "r²SCAN", "starting_structure": "a calculated one from the Open Quantum Materials Database"}, "ground_state": {"method": "r²SCAN", "program": "dft", "energy_above_hull_meV_per_atom": 76, "magnetic_order": "none"}, "notes_on_the_results": {"notes": ["The free electrons' plasma energy is 2.79 eV (3.4 at 20° from a, 2.7 along b and 2.1 at 28° from c). The plasmon is given for light polarised in the direction in which the crystal conducts best. That polarisation's ε₁ first rises through zero at 1.49 eV, but with an ε₂ of 18 that is too damped to count as a plasmon. The lowest zero that is sharp, or has little loss, is the plasmon at 10.69 eV.", "For light polarised in the direction in which the crystal conducts best, the ε₂ of the transitions between bands is already over 1 at 0.3 eV, the lowest energy that is looked at, so no onset is given. A clear window, in which it stays under 1 just above the plasmon, is looked for only where the plasmon lies under 5 eV.", "At 633 nm, by axis, ε is −5.1 + 17i nearly perpendicular to the bc plane, −1.2 + 9.4i along b and 4.9 + 11i at 6° from c. Depending on the polarisation, the reflectance runs from 36 to 56%, a contrast of 20 points.", "The absorption of a small sphere of it in water has no strong, clear peak between 0.5 and 5 eV, but rises to 47 μm² per μm³ by 5 eV. The sphere's plasmon needs ε₁ near −3.5 and a small ε₂.", "From 0.47 eV to 4.84 eV, ε₁ is negative for one polarisation and positive for another, and that is the widest of several such stretches. But to count as hyperbolic it has to be larger in size than ε₂ in both, and no such range is 0.05 eV wide. Within that stretch it comes nearest at 1.20 eV, where ε is −15 + 27i at 5° from a and 9.1 + 8.1i nearly perpendicular to the ab plane."]}, "run_times": {"this_property": ["r²SCAN single point with independent-particle optics (8 atoms, 432 k-points, 108-point k-mesh for the optics, 108 bands, k·p interpolation between the k-points): 1.7 min on 4 vCPUs (AMD EPYC)."]}}